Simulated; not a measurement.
{"film": "amorphous Ga–Zn oxide (Ga:Zn = 2:1)", "defect": "an oxygen vacancy", "method": "Plane-wave PAW DFT in VASP 6.6.1, with the potentials In_d, Ga_d_GW, Zn, O and H, at 450 eV, in a periodic amorphous cell of about 72 metal atoms, made self-consistent at the one k-point (¼, ¼, ¼). Each run begins with a rough one in PBEsol, which in a charged cell gives a BRMIX warning, as it starts from neutral atoms. Every run is a single point at a structure that r²SCAN relaxed in our DFT code, in a cell that a learned potential had quenched. A defect's structure is a minimum from a search about one site. It needn't be the lowest there, nor its charge the stable one. The cell has one defect for about 100 O, and a uniform background cancels any charge. Its O are matched to the perfect film's by the least movement, which also names any vacant site, and a distance from the defect is from the nearest of that site and its H. r²SCAN and LAK are meta-GGAs, and HSE06 is a screened hybrid. A shift is a core electron's binding energy, as XPS sees it, less its element's mean in the perfect cell. An initial-state shift has no hole, and is that of the depth of r²SCAN's 1s level, for the metals too. A shift with the hole comes from the cost in total energy of taking an electron from one atom's O 1s, In 3d, Ga 2p or Zn 2p shell and out of the cell, while the valence electrons relax, without spin, and the atoms and the other core electrons are held. That cost less the 1s level's depth is set against its mean over eight O, or two atoms of that metal, drawn at random from the perfect cell, and the difference is added to the initial-state shift. A defect's cell is aligned with the perfect one on the levels of the half of the atoms that lie furthest from the defect. The atoms described are any hydroxyl's O, the nearest metal to any H on metal and, where electrons are trapped, the nearby metal or pair of metals whose spheres gain most s electrons in r²SCAN. Beside an H, those must also match the metals that hold the electrons in our DFT code. If that leaves no O or no metal, the most changed one is added, which is that within 4 Å whose 1s level the defect moves most, up or down. In, Ga and Zn count as bonded to O within 2.65, 2.35 and 2.5 Å, and to H within 2.45, 2.2 and 2.25, and H to O within 1.3.", "film's_making": "The film is modelled by 8 cubic, periodic and stoichiometric cells of 168 atoms, with no surface and no hydrogen of their own. A learned potential cooled each from a melt, at 10 K/ps from 1,900 to 700 K, at no pressure. r²SCAN relaxed the cells to zero pressure, though a cube keeps a shear stress of about 1 GPa, and aged them: it put a vacancy (neutral, and +2) or a proton at each O, or a hydride beside each metal atom, relaxed, undid that and relaxed again, and kept any form that was over 0.04 eV lower with no O–O or metal–metal bond. A wider search can still find lower ones. A sputtered or ALD film isn't made so, and its structure may differ.", "known_errors": "An initial-state shift can have the wrong sign beside a defect: in our first 450 or so defects, r²SCAN's hole added 0.4 to 1.0 eV at a hydroxyl, and took 0.3 to 1.0 eV from a metal with trapped electrons, 0.2 ± 0.1 from a hydride's metal and 0.1 ± 0.2 from an O beside a vacancy. Beside a charged defect that was alone, with no free carriers, the shifts would be roughly 0.2 eV higher for each positive charge and lower for each negative one, which can be 100% of them, and that isn't added. The few drawn atoms leave the zero of the shifts with a hole unsure by about 0.04 eV, or 8% of a shift of 0.5 eV. In five defects' cells, a cutoff of 600 eV or four k-points moved r²SCAN's shifts by at most 0.01 eV, or 2% of their mean size. Between gases, such shifts were within about 5% of those of PySCF with all electrons, though each metal had only two or three gases. No larger cell was tried, and no second code has repeated a film.", "lab_check": "Against hydroxyls' measured O 1s shifts in eight crystalline hydroxides and oxyhydroxides, r²SCAN's were 14% (0.16 eV) off on average, mostly too small, which passes our bar of 25%. LAK's and HSE06's were 12% off. In amorphous InGaZnO₄, ZnGa₂O₄ and ZnAl₂O₄, seven separations of O 1s from a metal's line, less the same in that metal's own oxide, were 92% (0.23 eV) off in r²SCAN, which misses that bar, though the sources themselves scatter by 0.1 to 0.3 eV. The shifts of metal–metal bonds in GaSe and InSe had the right sign and were 33% too small, but are too few for a test. No shift at a vacancy or a hydride was checked.", "series": "XPS shifts: oxygen vacancies in amorphous Ga–Zn oxide (Ga:Zn = 2:1)", "cell": {"name": "cell 3, site 167", "atoms_with_no_defect": "Ga48 Zn24 O96", "side_Å": 12.69, "film's_density_g/cm³": 5.08}, "charge": "0", "metals_about_the_vacant_site_in_the_perfect_film": "Ga3", "atoms_within_4_Å_of_the_defect_or_described_below,_by_their_numbers_in_this_cell,_xyz_in_Å": "the vacant site: 0.00 0.00 0.00; Ga 14: -0.93 1.04 -0.36; Ga 1: 0.33 -0.29 1.52; Ga 26: 0.92 -0.98 -1.42; O 99: 0.85 -2.56 -0.42; O 162: -1.87 0.56 -1.94; O 120: -0.04 2.41 -1.33; O 74: 0.28 1.40 2.42; O 116: 2.04 -0.93 1.89; O 150: -0.77 -1.43 2.44; O 133: 2.81 -0.59 -0.87; O 97: 1.05 0.24 -2.86; O 127: -2.16 2.09 0.59; O 155: -0.37 -1.92 -2.56; Zn 68: -0.44 1.52 -3.03; Ga 45: 1.10 2.89 1.71; O 126: -3.53 -0.15 0.37; Zn 62: 3.47 0.73 0.35; O 102: 2.56 2.58 0.61; Zn 61: -0.77 -3.44 -1.47; Ga 18: -3.58 0.24 -1.44", "atoms": [{"line": "O 1s of atom 127", "is": "the most changed O within 4 Å", "neighbours_(and_how_many_O_each_metal_has)": "Ga at 1.87 Å (3 O), Ga at 1.88 Å (5 O), Ga at 1.98 Å (5 O)", "from_the_defect_Å": 3.06, "in_the_perfect_film": "Ga at 1.82 Å (4 O), Ga at 1.84 Å (4 O), Ga at 1.99 Å (5 O)", "moved_from_there_Å": 0.16, "initial-state_shift_in_r²SCAN_eV": -0.4, "of_which_the_change_from_the_perfect_film_eV": -0.41, "shift_with_the_hole_eV": {"r²SCAN": -0.52, "LAK": -0.52, "HSE06": -0.55}}, {"line": "Ga 2p of atom 14", "is": "a metal with a share of the trapped electrons", "neighbours": "O at 1.87, 1.89 and 1.90 Å; nearest metal Ga at 2.63 Å", "from_the_defect_Å": 1.45, "in_the_perfect_film": "O at 1.82, 1.84, 1.86 and 1.86 Å; nearest metal Zn at 2.72 Å", "moved_from_there_Å": 0.4, "s_electrons_gained_in_r²SCAN": 0.07, "initial-state_shift_in_r²SCAN_eV": 0.05, "of_which_the_change_from_the_perfect_film_eV": 0.19, "shift_with_the_hole_eV": {"r²SCAN": -0.46, "LAK": -0.45, "HSE06": -0.51}}, {"line": "Ga 2p of atom 1", "is": "a metal with a share of the trapped electrons", "neighbours": "O at 1.83, 1.86 and 1.91 Å; nearest metal Ga at 2.63 Å", "from_the_defect_Å": 1.59, "in_the_perfect_film": "O at 1.82, 1.83, 1.85 and 1.86 Å; nearest metal Zn at 2.93 Å", "moved_from_there_Å": 0.29, "s_electrons_gained_in_r²SCAN": 0.05, "initial-state_shift_in_r²SCAN_eV": -0.04, "of_which_the_change_from_the_perfect_film_eV": 0.35, "shift_with_the_hole_eV": {"r²SCAN": -0.53, "LAK": -0.54, "HSE06": -0.57}}], "other_atoms_within_4_Å": {"columns": "the atom (and its neighbours), its distance from the defect in Å, its initial-state shift in r²SCAN, and the change in that from the perfect film, in eV", "rows": ["Ga 26 (4 O, was 5 O) 1.96 0.47 0.65", "O 99 (Ga2Zn) 2.74 -0.09 0.29", "O 162 (Ga2Zn) 2.75 -0.42 -0.13", "O 120 (Ga2Zn) 2.75 -0.33 -0.06", "O 74 (Ga2Zn) 2.81 0.02 0.01", "O 116 (Ga2) 2.93 -0.41 -0.04", "O 150 (GaZn2) 2.93 -0.56 -0.12", "O 133 (Ga2Zn) 3.00 0.12 0.10", "O 97 (Ga2Zn) 3.05 -0.16 0.05", "O 155 (Ga2Zn) 3.22 -0.37 0.20", "Zn 68 (4 O) 3.42 0.03 -0.14", "Ga 45 (4 O) 3.54 0.11 0.02", "O 126 (Ga3) 3.56 -0.78 -0.27", "Zn 62 (4 O) 3.57 0.41 0.02", "O 102 (Ga2Zn2) 3.69 0.29 0.01", "Zn 61 (4 O) 3.82 -0.18 0.15", "Ga 18 (4 O) 3.87 -0.38 -0.16"]}, "initial-state_shifts_in_r²SCAN_of_the_cell's_95_O": {"mean_change_from_the_perfect_film_of_the_12_within_4_Å_eV": -0.03, "greatest_eV": {"here": 0.94, "at_the_same_sites_in_the_perfect_film": 1.07}, "number_over_+0.8_eV": {"here": 2, "at_the_same_sites_in_the_perfect_film": 4}}, "mean_seconds_for_one_hole_on_16_vCPUs,_with_the_last_two_starting_from_r²SCAN's_orbitals": {"the start in PBEsol": 351, "r²SCAN": 333, "LAK": 368, "HSE06": 2900}, "run_times": ["r²SCAN ground state, with core levels and field gradients, in VASP, 2 runs (167 to 168 atoms): 362 to 660 s each on 16 vCPUs (AMD EPYC, Intel Xeon).", "single points with a core hole in r²SCAN, then LAK, then HSE06, in VASP, 3 runs (167 atoms): 2,686 to 5,310 s each on 16 vCPUs (AMD EPYC, Intel Xeon).", "LAK ground state, with core levels and field gradients, in VASP (167 atoms): 583 s on 16 vCPUs (AMD EPYC).", "HSE06 ground state, with core levels and field gradients, in VASP (167 atoms): 3,839 s on 16 vCPUs (AMD EPYC)."]}